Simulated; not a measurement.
{"material": "amorphous SiO₂/largely crystalline HfO₂ with an oxide layer of Sn, at 3.6×10¹⁴ cations/cm²", "family": "thinner and thicker dipole layers between amorphous silica and largely crystalline hafnia", "design": {"dopant": "Sn", "codopant": null, "share": 50, "cations": 4}, "added_cations_1e14_per_cm2": {"Sn": 3.63}, "method": "Learned potentials made this structure. NEP89 quenched the two films, and PET-MAD relaxed them, and then, with every mass set to 25 u, melted the middle of the stack at 5000 K, held it at 3200 K for 4.5 ps, cooled it to 1400 K in 9 ps and then to 100 K, and relaxed it. r²SCAN at 500 eV (PAW, Γ point, dipole correction) then relaxed it for up to 12 steps, towards 0.12 eV/Å. Atoms tagged 0 stayed where the potentials put them, and those tagged 2 moved as one body. The undoped stacks' and crystalline oxides' values were calculated beforehand in the DFT code, with the same PAW files. A threshold shift is the vacuum step of a blank, which is the same stack with a layer of HfO₂, less this stack's. The blank's layer has as many cations as this one. What HSE06 adds to the blank is taken from a blank with eight. No cell was tested for whether bonds still join the silica to the hafnia.", "check_against_measurements": "At this dose the method failed its check. With La, Al and Y, mean shifts from the blank were 0.165 V off, where predicting no shift gives 0.166, though the three came out in the measured order. From the stack with no layer, which wasn't the check's zero, they were 0.05 V off. The measured values were interpolated or scaled from other doses, and the other elements and quantities are unchecked at this one. No measured shift was compared for Sn.", "limits": "There is no silicon channel, gate metal or fixed charge, and the layer was put at the interface by hand. The potentials have no explicit long-range electrostatics. PET-MAD's energies favour large dipoles more than r²SCAN's do, so it probably exaggerates differences between layers. The slab's free faces can set its gap. The melt's height is fixed by an assumed volume for each oxide, which the added thickness mostly repeats.", "note": "This is one small glass. Its step scatters from glass to glass by 0.6 to 1.2 V, depending on the layer, so only the mean of many is a prediction. A state's shares are as the DFT code divides it among the atoms, and another division would give other shares.", "zero_of_the_shifts": "The blank only adds HfO₂ to HfO₂, which should shift nothing, yet its vacuum step lies 0.21 ± 0.05 V from that of the stack with no layer, for an unknown cause. So the zero of these shifts is unsure by about that much, and those from the blank were mostly more negative than the measured ones. This layer's mean shift is negative from the blank and positive from the stack with no layer, so the calculation doesn't show which way it moves a threshold.", "threshold_shift_of_all_cells_V": {"mean": -0.082, "standard_error": 0.066, "cells": 118, "mean_from_the_stack_with_no_layer": 0.111}, "r2SCAN": {"vacuum_step_hafnia_less_silica_eV": -0.94, "slab_gap_eV": 3.379, "highest_filled_state_shares": {"Si": 0.02, "O": 0.55, "Hf": 0.0, "Sn": 0.43}, "lowest_empty_state_shares": {"Si": 0.02, "O": 0.58, "Hf": 0.14, "Sn": 0.26}, "threshold_shift_V": -1.467, "largest_force_left_eV_per_angstrom": 0.115, "dopants": {"Sn": {"effective_coordination_number": 4.43, "oxygen_bond_angstrom": 2.056, "share_of_its_oxygens_on_Si": 0.41, "share_of_its_oxygens_on_Hf": 0.76}}, "Si_O_Si_bridges": 40, "oxygens_on_one_Si": 16, "O_O_bonds": 1}, "structure_from_the_learned_potentials": {"cell_angstrom": [10.5, 10.5, 28.0], "elements": "Si O O O O O Si O O O O O Si Si O Si O O O Si O O O Si O Si Si Si O O Si Si O Si Si Si O O O Si Si O Si O O Si O O O O O Si O Si O O O O Si O Si O Si O O O O O O O O O O O O O O O Hf Hf O O O O O Hf Hf Hf Hf O O O O O O O Hf O Hf Hf O Hf O Hf Hf O O O O O Hf O O O O O O Hf O O O Hf O O Hf Hf O Hf O O Hf O Hf Hf O Hf O O O O O O Hf Hf O Sn Sn O O Sn O O O O Sn O", "tags": "110111110011111110000100100001110110001000001000001010101010001011100111111222121221212111212211212222212221112112122112121111122212212211122211111111111111", "positions_angstrom": [[9.557, 1.698, 11.87], [1.819, 5.553, 10.562], [5.498, 1.942, 7.793], [3.722, 9.771, 14.319], [0.255, 2.042, 12.921], [3.524, 7.533, 10.158], [2.367, 6.671, 9.435], [0.692, 6.136, 11.33], [8.62, 5.064, 6.694], [3.021, 6.167, 8.0], [4.121, 3.642, 11.386], [6.217, 4.39, 12.726], [4.685, 10.109, 13.067], [6.825, 2.86, 12.724], [0.621, 6.447, 16.936], [8.068, 5.182, 18.018], [4.046, 0.938, 12.364], [2.45, 4.68, 5.791], [6.457, 4.384, 8.023], [3.416, 8.642, 6.255], [3.221, 0.674, 7.433], [8.027, 6.095, 9.312], [1.993, 8.897, 7.051], [6.089, 3.212, 6.971], [2.286, 7.995, 12.429], [8.752, 9.887, 7.316], [2.376, 6.126, 6.485], [6.188, 8.374, 7.806], [5.011, 3.895, 5.968], [3.91, 1.516, 9.889], [5.044, 4.961, 11.741], [4.524, 2.057, 11.284], [9.232, 0.253, 6.016], [6.92, 6.906, 10.239], [0.907, 7.176, 12.654], [0.744, 7.982, 7.577], [3.233, 3.182, 7.786], [9.786, 8.64, 7.488], [1.072, 7.597, 9.105], [7.53, 5.58, 7.81], [8.826, 3.444, 6.595], [0.48, 1.343, 7.634], [0.002, 1.269, 6.074], [3.533, 9.895, 5.224], [4.736, 8.772, 12.112], [3.462, 3.5, 6.187], [7.404, 2.807, 6.123], [4.726, 8.61, 7.188], [8.807, 0.345, 8.635], [3.287, 2.171, 5.28], [7.288, 9.132, 15.407], [3.953, 1.818, 8.335], [10.168, 8.185, 12.609], [2.821, 0.724, 5.827], [5.792, 5.76, 10.535], [9.991, 2.781, 5.667], [6.322, 2.282, 14.194], [9.069, 2.975, 8.137], [2.736, 0.105, 15.291], [6.768, 6.92, 7.388], [9.789, 1.638, 8.694], [0.836, 6.633, 6.647], [3.686, 7.581, 11.776], [7.237, 9.408, 7.142], [6.131, 2.067, 11.462], [10.074, 1.881, 10.286], [8.991, 0.198, 12.041], [3.229, 7.18, 5.574], [1.272, 0.677, 5.313], [8.649, 3.866, 17.312], [7.492, 7.578, 11.612], [6.295, 8.221, 9.428], [1.226, 4.468, 18.564], [0.695, 9.06, 18.822], [9.628, 8.704, 16.817], [10.093, 5.296, 22.727], [2.035, 5.302, 22.766], [7.604, 3.554, 20.958], [10.273, 3.17, 18.285], [0.888, 0.046, 22.346], [0.645, 1.164, 17.962], [10.13, 3.546, 20.769], [2.037, 8.795, 22.766], [8.461, 6.98, 14.424], [4.837, 5.308, 22.708], [0.348, 1.816, 14.871], [3.468, 8.801, 21.231], [9.526, 10.485, 18.496], [2.1, 4.798, 16.863], [3.046, 10.111, 16.797], [4.839, 1.807, 22.709], [3.39, 8.767, 19.114], [10.13, 7.048, 20.77], [4.878, 7.053, 20.749], [3.916, 5.39, 19.178], [6.22, 2.176, 18.94], [8.721, 5.304, 21.254], [3.573, 3.416, 17.367], [8.72, 1.804, 21.253], [0.888, 7.048, 22.348], [7.606, 7.056, 20.958], [6.128, 0.056, 22.341], [4.837, 8.805, 22.705], [2.209, 10.39, 18.54], [0.889, 3.547, 22.348], [2.35, 0.048, 20.948], [4.877, 3.551, 20.753], [8.995, 1.36, 15.271], [8.434, 6.596, 17.254], [2.941, 1.718, 15.043], [6.13, 3.555, 22.341], [6.613, 5.249, 18.711], [5.94, 8.959, 18.613], [7.277, 5.306, 22.771], [9.004, 1.78, 19.174], [2.352, 3.551, 20.951], [10.093, 8.804, 22.725], [7.417, 8.445, 17.293], [3.584, 4.524, 14.944], [2.039, 1.797, 22.766], [5.459, 1.154, 16.466], [6.13, 7.055, 22.338], [3.432, 6.457, 16.895], [5.843, 7.174, 16.928], [4.581, 7.242, 18.556], [7.069, 8.07, 13.607], [0.713, 3.35, 16.219], [3.469, 1.8, 21.234], [7.28, 1.807, 22.776], [7.602, 0.057, 20.959], [5.169, 3.835, 18.613], [7.277, 8.807, 22.772], [3.468, 5.303, 21.233], [5.459, 0.486, 18.543], [2.349, 7.051, 20.946], [8.72, 8.806, 21.252], [8.666, 8.645, 19.113], [9.199, 5.41, 19.195], [3.602, 1.298, 19.039], [4.876, 0.054, 20.752], [10.097, 1.798, 22.722], [10.128, 0.044, 20.767], [10.184, 7.282, 18.575], [7.157, 0.65, 15.379], [0.923, 6.549, 14.159], [4.931, 5.9, 15.62], [9.38, 9.016, 10.905], [7.676, 0.08, 17.462], [6.244, 10.173, 13.531], [4.533, 2.822, 15.605], [8.389, 2.769, 12.37], [4.061, 6.102, 12.33], [5.615, 7.0, 14.17], [1.145, 10.493, 15.018], [10.08, 7.288, 15.427], [5.817, 4.228, 16.435]]}, "structure_after_r2SCAN": {"cell_angstrom": [10.5, 10.5, 28.0], "elements": "Si O O O O O Si O O O O O Si Si O Si O O O Si O O O Si O Si Si Si O O Si Si O Si Si Si O O O Si Si O Si O O Si O O O O O Si O Si O O O O Si O Si O Si O O O O O O O O O O O O O O O Hf Hf O O O O O Hf Hf Hf Hf O O O O O O O Hf O Hf Hf O Hf O Hf Hf O O O O O Hf O O O O O O Hf O O O Hf O O Hf Hf O Hf O O Hf O Hf Hf O Hf O O O O O O Hf Hf O Sn Sn O O Sn O O O O Sn O", "tags": "110111110011111110000100100001110110001000001000001010101010001011100111111222121221212111212211212222212221112112122112121111122212212211122211111111111111", "positions_angstrom": [[9.822, 1.738, 11.854], [1.808, 5.533, 10.529], [5.498, 1.942, 7.793], [4.127, 9.586, 14.187], [0.581, 2.055, 12.832], [3.619, 7.413, 10.114], [2.386, 6.652, 9.427], [0.676, 6.146, 11.263], [8.62, 5.064, 6.694], [3.021, 6.167, 8.0], [4.353, 3.591, 11.423], [6.424, 4.333, 12.753], [5.091, 9.93, 12.941], [7.107, 2.838, 12.618], [1.165, 6.168, 16.831], [8.627, 4.918, 17.871], [4.5, 0.824, 12.302], [2.45, 4.68, 5.791], [6.457, 4.384, 8.023], [3.416, 8.642, 6.255], [3.221, 0.674, 7.433], [8.104, 6.095, 9.265], [1.993, 8.897, 7.051], [6.089, 3.212, 6.971], [2.358, 7.966, 12.298], [8.752, 9.887, 7.316], [2.376, 6.126, 6.485], [6.188, 8.374, 7.806], [5.011, 3.895, 5.968], [4.022, 1.531, 9.897], [5.213, 4.942, 11.813], [4.795, 2.018, 11.239], [9.232, 0.253, 6.016], [7.057, 6.941, 10.218], [1.006, 7.122, 12.597], [0.744, 7.982, 7.577], [3.233, 3.182, 7.786], [9.786, 8.64, 7.488], [1.114, 7.611, 9.102], [7.53, 5.58, 7.81], [8.826, 3.444, 6.595], [0.48, 1.343, 7.634], [0.002, 1.269, 6.074], [3.533, 9.895, 5.224], [4.907, 8.664, 11.936], [3.462, 3.5, 6.187], [7.404, 2.807, 6.123], [4.726, 8.61, 7.188], [8.807, 0.345, 8.635], [3.287, 2.171, 5.28], [7.915, 8.931, 15.237], [3.953, 1.818, 8.335], [10.217, 8.105, 12.709], [2.821, 0.724, 5.827], [5.973, 5.806, 10.654], [9.991, 2.781, 5.667], [6.716, 2.1, 14.047], [9.069, 2.975, 8.137], [3.174, -0.052, 15.154], [6.768, 6.92, 7.388], [9.789, 1.638, 8.694], [0.836, 6.633, 6.647], [3.8, 7.514, 11.727], [7.237, 9.408, 7.142], [6.421, 2.121, 11.306], [10.212, 1.871, 10.243], [9.238, 0.25, 12.104], [3.229, 7.18, 5.574], [1.272, 0.677, 5.313], [9.196, 3.616, 17.146], [7.811, 7.631, 11.482], [6.369, 8.229, 9.423], [1.818, 4.222, 18.498], [1.254, 8.812, 18.671], [10.171, 8.44, 16.667], [10.671, 5.03, 22.569], [2.614, 5.036, 22.608], [8.182, 3.288, 20.8], [10.812, 2.976, 18.201], [1.466, -0.219, 22.189], [1.208, 0.937, 17.857], [10.709, 3.28, 20.612], [2.615, 8.53, 22.608], [8.803, 6.494, 14.445], [5.416, 5.042, 22.55], [0.814, 1.706, 14.759], [4.047, 8.535, 21.074], [10.087, 10.251, 18.331], [2.688, 4.557, 16.814], [3.506, 9.919, 16.641], [5.417, 1.542, 22.552], [3.952, 8.509, 18.948], [10.708, 6.782, 20.612], [5.457, 6.787, 20.591], [4.479, 5.132, 19.002], [6.805, 1.931, 18.782], [9.299, 5.038, 21.096], [4.146, 3.142, 17.234], [9.299, 1.538, 21.096], [1.467, 6.783, 22.19], [8.184, 6.79, 20.8], [6.707, -0.21, 22.184], [5.416, 8.539, 22.548], [2.764, 10.16, 18.41], [1.468, 3.282, 22.191], [2.928, -0.218, 20.79], [5.456, 3.285, 20.595], [9.477, 1.214, 15.181], [9.004, 6.354, 17.148], [3.433, 1.55, 14.922], [6.709, 3.289, 22.183], [7.19, 5.008, 18.584], [6.504, 8.702, 18.463], [7.856, 5.04, 22.613], [9.556, 1.532, 19.02], [2.931, 3.285, 20.793], [10.672, 8.538, 22.568], [7.975, 8.217, 17.147], [4.128, 4.311, 14.807], [2.618, 1.531, 22.608], [6.002, 0.917, 16.314], [6.709, 6.79, 22.18], [4.002, 6.238, 16.75], [6.427, 6.937, 16.75], [5.147, 7.0, 18.388], [7.652, 7.8, 13.547], [1.253, 3.171, 16.145], [4.048, 1.535, 21.076], [7.859, 1.541, 22.618], [8.18, -0.209, 20.802], [5.748, 3.586, 18.458], [7.856, 8.541, 22.614], [4.047, 5.037, 21.076], [6.048, 0.244, 18.398], [2.928, 6.785, 20.789], [9.298, 8.541, 21.094], [9.228, 8.397, 18.962], [9.792, 5.095, 19.029], [4.187, 1.041, 18.893], [5.455, -0.212, 20.595], [10.676, 1.532, 22.564], [10.707, -0.222, 20.609], [10.77, 7.054, 18.464], [7.665, 0.436, 15.198], [1.208, 6.356, 14.006], [5.484, 5.686, 15.445], [9.646, 9.1, 10.946], [8.204, -0.164, 17.314], [6.648, 9.913, 13.407], [5.067, 2.602, 15.454], [8.678, 2.841, 12.3], [4.15, 6.045, 12.356], [6.066, 6.848, 13.981], [1.585, 10.381, 14.856], [10.445, 6.891, 15.408], [6.36, 4.019, 16.289]]}, "run_times": ["melt and quench of 2 cells with the learned potential PET-MAD, 64 runs (156 atoms): 2,024 to 5,084 s each on 4 vCPUs (AMD EPYC, Intel Xeon).", "r²SCAN relaxation, 128 runs (156 atoms): 91 to 918 s each on 16 vCPUs (AMD EPYC, Intel Xeon).", "HSE06 single point, 4 runs (156 atoms): 401 to 711 s each on 16 vCPUs (AMD EPYC, Intel Xeon)."]}